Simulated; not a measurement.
{"formula": "BaCaPdAu", "space_group": "R3m", "property": "orbital make-up of the electronic states", "method": {"name": "r²SCAN, with Löwdin's projections of the states", "program": "our DFT code", "known_error": "In our tests on 61 crystals, our DFT code and VASP agreed within 0.05 eV on a centre and 1 point on a share nine times in ten, but another choice of orbitals often changes a share by 10 to 60% of itself, and typically moves a centre by 0.1 eV, or by 0.3 for an early metal's d and 0.7 for a metal's p."}, "notes": ["Our DFT code projects the states on free atoms' orbitals, made orthogonal by Löwdin's method, and our own script averages over energy, so counts and shares are approximate.", "A shell's centre is the mean energy of the middle 80% of its filled states, over all its element's atoms, and its marks are the means around their 10% and 90% points. Its count includes its share of the bonds, so a formally empty shell has one too.", "Energies are from the Fermi level, and states are counted down to −12 eV, or −17 for Ba 5p. A shell may have gaps between its marks, so its centre is a mean and needn't be a level. Weight in a distant band can pull a mark far out, and the centre too.", "Densities of states are of both spins, and are converged to about 5%, except beside narrow peaks and in dips. Those at the Fermi level are averaged over about 0.1 eV, so beside a steep edge they take in its tail.", "The rest of the states lies in shells that aren't named, such as most elements' outer s, or in no orbital, as between the atoms. Most metals' empty p shells aren't projected on, so their neighbours' counts and shares take in part of that weight.", "The empty d shells of Ba and Ca are projected on for the shares, and not for the counts.", "The d shells of Ba and Ca are wide enough to take in part of the neighbours' states, so their weight at the Fermi level can be too high.", "These states are calculated without spin–orbit coupling, which would split Au 5d and Ba 5p."], "values": {"filled_shells": {"Ba 5p": {"electrons_per_atom": 6.0, "centre_eV": -14.02, "lower_mark_eV": -14.1, "upper_mark_eV": -14.0}, "Pd 4d": {"electrons_per_atom": 9.7, "centre_eV": -2.56, "lower_mark_eV": -3.3, "upper_mark_eV": -2.2}, "Au 5d": {"electrons_per_atom": 9.8, "centre_eV": -4.75, "lower_mark_eV": -5.0, "upper_mark_eV": -4.2}}, "states_at_the_fermi_level_per_eV_per_atom": 0.44, "mean_states_per_eV_per_atom_in_ranges_from_the_fermi_level": {"−1.5 to 0 eV": 0.32, "−0.3 to 0 eV": 0.37, "0 to 0.3 eV": 0.58, "0 to 1.5 eV": 0.74}, "shares_at_the_fermi_level_percent": {"Ba 5d": 37, "Ca 3d": 18, "Pd 4d": 4, "Au 5d": 2, "the rest": 39}, "states_at_the_fermi_level_per_eV_per_atom_of_its_element": {"Ba 5d": 0.65, "Ca 3d": 0.32, "Pd 4d": 0.069, "Au 5d": 0.027}}, "structure": {"cell": {"a": 4.948, "c": 16.392}, "sites": [["Ba", "3a", 0, 0, 0], ["Ca", "3a", 0, 0, 0.4963], ["Pd", "3a", 0, 0, 0.7934], ["Au", "3a", 0, 0, 0.2109]], "relaxed_in": "r²SCAN", "starting_structure": "a calculated one from the Alexandria database"}, "ground_state": {"method": "r²SCAN", "program": "our DFT code", "energy_above_hull_meV_per_atom": 74, "magnetic_order": "none"}, "notes_on_the_results": {"notes": ["Within 1.5 eV of the Fermi level the density of states, per eV and atom and averaged over about 0.1 eV, is highest (1.09) at +1.15 eV. Within 1.5 eV of the Fermi level it is lowest (0.067) at −0.95 eV."]}, "run_times": {"this_property": ["Our DFT code, r²SCAN single point with density of states, 2 runs (4 atoms, 9×9×9 k-mesh, 16×16×16 k-mesh for the density of states): 75 s each on 4 vCPUs (AMD EPYC).", "Of these, the runs added for the analysis of the shells (methods run: r²SCAN) used 5.0 vCPU-minutes.", "Of these, the runs added for the analysis of the Fermi level (methods run: r²SCAN) used 5.0 vCPU-minutes.", "A calculation may also rest on runs that weren't added for it."]}}